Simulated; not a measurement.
{"formula": "YSc3(BO3)4", "space_group": "P-1", "property": "relaxed structure and formation energy", "method": {"name": "r²SCAN", "program": "dft", "known_error": "On oxides and halides in our tests, it missed measured formation enthalpies by 0.07 eV per atom and volumes by 1% on average. Its competing phases and elements may have used one too. Put on one zero, their energies agreed within 0.13 meV per atom in nine of ten, but about one magnetic run in fifty ended in another state."}, "notes": ["A learned potential took the relaxation's first steps, and DFT finished it. No distortion of lower symmetry was looked for, except any that an order of spins or orbitals brings, so the crystal may be unstable against one.", "The hull is built from a list of measured and predicted phases of these elements, in the same method. Most of those were relaxed by a learned potential and then loosely by DFT, which in a few left the potential's cell as it was.", "In our tests the cohesive energies of 22 transition metals missed by 0.4 eV per atom on average, and a compound carries its elements' errors in proportion.", "A label such as Sc1 counts that element's sites, in the structure's order.", "The gap in r²SCAN is typically 20 to 30% too narrow, by our tests."], "caution": "Some of these results are doubtful; see the notes after them.", "values": {"formation_energy_eV_per_atom": -3.285, "energy_above_hull_meV_per_atom": 14, "cohesive_energy_eV_per_atom": 7.04, "band_gap_eV": 4.78, "density_g_per_cm3": 3.64, "volume_Å3_per_atom": 10.47, "magnetic_order": "none", "dimensions_of_bonding": 3, "is_polar": false, "nearest_neighbours_Å": {"B–O": 1.37, "Sc–O": 2.07, "Y–O": 2.26}, "neighbours": {"Y": "6 O (4 at 2.26 and 2 at 2.27 Å) [YO₆ octahedron, angles 86 to 94°]", "Sc1 and Sc2": "6 O at 2.07 to 2.19 Å [ScO₆ octahedron, angles 86 to 94°]", "Sc3": "6 O (2 at 2.15 and 4 at 2.16 Å) [ScO₆ octahedron]", "B1 and B2": "3 O at 1.37 to 1.38 Å", "O1, O4 and O5": "1 B at 1.38 Å and 2 Sc at 2.14 to 2.19 Å", "O2, O3 and O6": "1 B at 1.37 to 1.38 Å, 1 Sc at 2.07 to 2.11 Å and 1 Y at 2.26 to 2.27 Å"}, "shortest_distances_of_other_pairs_Å": {"Y–Sc": 3.81, "Sc–Sc": 3.81}, "lowest_mixture_of_other_formulas": [{"formula": "ScBO3", "space_group": "R-3c", "share_of_atoms": 0.75, "formation_energy_eV_per_atom": -3.273, "structure_is_from": "the Materials Project"}, {"formula": "YBO3", "space_group": "Cmcm", "share_of_atoms": 0.25, "formation_energy_eV_per_atom": -3.377, "structure_is_from": "the Materials Project"}], "energy_above_that_mixture_meV_per_atom": 14}, "structure": {"cell": {"a": 4.812, "b": 5.901, "c": 7.639, "alpha": 105.11, "beta": 90.13, "gamma": 90.04}, "sites": [["Y", "1a", 0, 0, 0], ["Sc", "1b", 0, 0, 0.5], ["Sc", "1e", 0.5, 0.5, 0], ["Sc", "1h", 0.5, 0.5, 0.5], ["B", "2i", 0.0025, 0.4933, 0.7461], ["B", "2i", 0.4973, 0.9966, 0.2588], ["O", "2i", 0.1436, 0.3534, 0.6007], ["O", "2i", 0.1512, 0.6267, 0.8909], ["O", "2i", 0.2124, 0.997, 0.2637], ["O", "2i", 0.2847, 0.4955, 0.2509], ["O", "2i", 0.3513, 0.8536, 0.6061], ["O", "2i", 0.3721, 0.1506, 0.8874]], "relaxed_in": "r²SCAN", "before_relaxation": {"source": "a guess, made by putting other elements into another crystal's structure, and relaxing or resizing it with learned potentials", "space_group": "P-1", "cell": {"a": 4.806, "b": 5.921, "c": 7.641, "alpha": 105.38, "beta": 90.11, "gamma": 90.02}, "sites": [["Y", "1a", 0, 0, 0], ["Sc", "1b", 0, 0, 0.5], ["Sc", "1e", 0.5, 0.5, 0], ["Sc", "1h", 0.5, 0.5, 0.5], ["B", "2i", 0.0025, 0.4935, 0.7461], ["B", "2i", 0.4978, 0.9957, 0.259], ["O", "2i", 0.1433, 0.3531, 0.6002], ["O", "2i", 0.1526, 0.6273, 0.8907], ["O", "2i", 0.2127, 0.996, 0.2636], ["O", "2i", 0.2848, 0.4944, 0.2505], ["O", "2i", 0.3509, 0.8536, 0.6058], ["O", "2i", 0.3711, 0.1516, 0.8871]]}}, "notes_on_the_results": {"notes": ["Through its 6 O, Y shares corners with 6 Sc and 6 B. Through its 6 O, Sc1 shares corners with 2 Y, 4 Sc (Sc–O–Sc 124 to 125°) and 6 B. Through its 6 O, Sc2 shares corners with 4 Y, 2 Sc (Sc–O–Sc 123°) and 6 B. Through its 6 O, Sc3 shares corners with 6 Sc (Sc–O–Sc 123 to 125°) and 6 B. Through its 3 O, B1 shares corners with 1 Y and 5 Sc. Through its 3 O, B2 shares corners with 2 Y and 4 Sc.", "The formation energy is relative to hcp Y (ferromagnetic in r²SCAN, unlike the real metal; the moments lower that metal by about 40 meV per Y atom), hcp Sc (ferromagnetic in r²SCAN, unlike the real metal; the moments lower that metal by about 40 meV per Sc atom), α-rhombohedral B and O₂ molecules.", "Another structure of this formula, one built by analogy with a form of CeSc₃B₄O₁₂, in space group R32, lies 4 meV per atom above the crystal, which counts as a tie, and its volume is about 3% larger.", "The relaxed crystal is itself among the listed phases, one built by analogy with a form of TbSc₃B₄O₁₂.", "No moments survive from a start with parallel spins.", "Whether the band gap is direct is left open, since the calculated cell is nearly 2 copies of a smaller one, whose bands it folds together."]}, "run_times": {"relaxation_and_ground_state": ["The learned potential PET-MAD, first guess at the structure, which DFT may not use (20 atoms): 13 s on 4 vCPUs (Intel Xeon).", "r²SCAN single point, 2 runs (20 atoms): 11 s (48 k-points, spin-polarised) and 11 s (192 k-points) on 16 vCPUs (AMD EPYC).", "r²SCAN relaxation (20 atoms, 48 k-points, 4 steps): 8 s on 16 vCPUs (AMD EPYC).", "r²SCAN single point with band energies, 2 runs (20 atoms, 48 k-points): 7 s (bands at 24 k-points) and 16 s (bands at 186 k-points) on 16 vCPUs (AMD EPYC).", "r²SCAN single point with band energies (20 atoms, 48 k-points, bands at 15 k-points): 15 s on 4 vCPUs (AMD EPYC).", "Together these used 16 vCPU-minutes."]}}